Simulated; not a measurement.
{"formula": "BaBi5", "space_group": "Cmmm", "property": "optical response and colour of a metal", "method": {"name": "r²SCAN+rVV10", "program": "dft", "known_error": "In our tests on 21 metals, its reflectance near 633 nm missed the measured one by 4 percentage points in the median, but by 19 to 28 in copper, TiN and AuAl₂, and in an earlier test by 38 in VN."}, "notes": ["The spectrum is that of independent particles, without local fields or spin–orbit coupling. The free electrons' damping isn't calculated, but taken as 0.1 eV. The transitions between bands are smeared by 0.1 eV, and their lifetimes, which would smooth peaks and dips, are left out.", "A reflectance is a flat surface's at normal incidence, and the colour is that of its mirror reflection in daylight. They and ε are means over polarisations. The film is free-standing and has that mean ε, and the sunlight is AM1.5G. The sphere is far smaller than the wavelength, and a value for a range is a mean over photon energy. The dip is the lowest clear local minimum from 390 to 750 nm, and its place is only rough.", "The lowest plasmon is taken as the first energy at which ε₁ rises through zero with an ε₂ under 2, or under 5 if that zero is sharp. The strongest peak of energy loss can lie far higher. Over 8 eV ε₁ often grazes zero, so the plasmon can be many eV wide, and another zero could have counted. Its energy hasn't been tested against measurement."], "values": {"unscreened_plasma_energy_of_free_electrons_eV": 4.91, "least_unscreened_plasma_energy_over_polarisations_eV": 4.14, "polarisation_of_plasmon_and_onset": "along c", "lowest_plasmon_eV": 12.14, "interband_onset_eV": null, "reflectance_percent": {"450 nm": 70, "550 nm": 68, "633 nm": 68, "650 nm": 67}, "permittivity_at_633_nm": {"ε1": -12, "ε2": 29}, "dip_in_reflectance": {"wavelength_nm": 690, "reflectance_percent": 66}, "interband_ε2": {"0.5 eV": 98, "0.75 eV": 67, "1 eV": 48, "1.25 eV": 40, "1.5 eV": 28, "2 eV": 27, "3 eV": 11, "5 eV": 4.4}, "plasmonic_quality_−ε1/ε2_at_633_nm": 0.42, "colour_CIELAB": {"L*": 86, "a*": 0, "b*": -1, "C*": 1}, "sunlight_absorbed_by_an_opaque_piece_percent": 29, "daylight_through_a_10_nm_film_percent": 17, "width_of_hyperbolic_range_eV": 0.0, "absorption_of_a_small_sphere_in_water_um2_per_um3": {"400 to 700 nm": 12, "700 to 1350 nm": 3.5}, "mean_interband_ε2_from_800_to_2500_nm": 52}, "structure": {"cell": {"a": 5.601, "b": 16.189, "c": 4.446}, "sites": [["Ba", "2a", 0, 0, 0], ["Bi", "2c", 0.5, 0, 0.5], ["Bi", "4i", 0, 0.3486, 0], ["Bi", "4j", 0, 0.1985, 0.5]], "relaxed_in": "r²SCAN+rVV10", "starting_structure": "a calculated one from the Alexandria database"}, "ground_state": {"method": "r²SCAN+rVV10", "program": "dft", "energy_above_hull_meV_per_atom": 104, "magnetic_order": "none"}, "notes_on_the_results": {"notes": ["The free electrons' plasma energy is 4.91 eV (5.0 along a, 4.1 along b and 5.5 along c). The plasmon is given for light polarised along c, where the crystal conducts best. With the transitions between bands, the lowest plasmon lies at 12.14 eV, where that polarisation's ε₁ rises through zero and ε₂, with the free electrons' part, is 0.81.", "For light polarised along c, the ε₂ of the transitions between bands is already over 1 at 0.3 eV, the lowest energy that is looked at, so no onset is given. A clear window, in which it stays under 1 just above the plasmon, is looked for only where the plasmon lies under 5 eV.", "At 633 nm, depending on the polarisation, it reflects 63% along a, 70% along b and 71% along c, a contrast of 7 points by the unrounded values.", "The absorption of a small sphere of it in water has no strong, clear peak between 0.5 and 5 eV, but rises to 122 μm² per μm³ by 5 eV. The sphere's plasmon needs ε₁ near −3.5 and a small ε₂.", "The remaining notes are on the crystal's structure and ground state.", "Another structure of this formula, one from Alexandria in space group Immm, lies 46 meV per atom below the crystal."]}, "run_times": {"this_property": ["r²SCAN+rVV10 single point with independent-particle optics (6 atoms, 320 k-points, 160-point k-mesh for the optics, 104 bands, k·p interpolation between the k-points): 1.8 min on 4 vCPUs (Intel Xeon)."]}}